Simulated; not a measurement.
{"formula": "Y8P3Te4S", "space_group": "R-3m", "property": "relaxed structure and formation energy", "method": {"name": "r²SCAN+rVV10", "program": "dft"}, "notes": ["A learned potential took the relaxation's first steps, and DFT finished it. No distortion of lower symmetry was looked for, except any that an order of spins or orbitals brings, so the crystal may be unstable against one.", "The values with spin–orbit coupling rest on a further run, with no atom moved. All the others leave it out.", "The hull is built from a list of measured and predicted phases of these elements, in the same method. Most of those were relaxed by a learned potential and then loosely by DFT, which in a few left the potential's cell as it was.", "In our tests the cohesive energies of 22 transition metals missed by 0.4 eV per atom on average, and a compound carries its elements' errors in proportion.", "The states at the Fermi level are averaged over about 0.1 eV.", "A label such as Y1 counts that element's sites, in the structure's order.", "The formation energy is relative to hcp Y (ferromagnetic in r²SCAN+rVV10, unlike the real metal; the moments lower that metal by about 40 meV per Y atom), black P (measured enthalpies usually start from red P or else from white P, which lies higher), trigonal Te and orthorhombic S₈.", "Our list of phases has no other structure of this formula, so none was compared."], "values": {"formation_energy_eV_per_atom": -1.86, "energy_above_hull_meV_per_atom": 14, "cohesive_energy_eV_per_atom": 5.52, "band_gap_eV": 0.0, "states_at_fermi_level_per_eV_per_atom": 0.32, "unenhanced_sommerfeld_coefficient_mJ_per_K2_per_mol_of_atoms": 0.76, "density_g_per_cm3": 5.49, "volume_Å3_per_atom": 25.46, "magnetic_order": "none", "formation_energy_with_spin_orbit_eV_per_atom": -1.856, "band_gap_with_spin_orbit_eV": 0.0, "states_at_fermi_level_with_spin_orbit_per_eV_per_atom": 0.32, "dimensions_of_bonding": 3, "is_polar": false, "nearest_neighbours_Å": {"Y–P": 2.77, "Y–S": 2.81, "Y–Te": 3.1}, "neighbours": {"Y1": "3 P at 2.79 Å and 3 Te at 3.12 Å [YP₃Te₃ octahedron, angles 82 to 95°]", "Y2": "2 P at 2.77 Å, 1 S at 2.81 Å and 3 Te (1 at 3.10 and 2 at 3.13 Å) [YP₂STe₃ octahedron, angles 82 to 95°]", "P": "6 Y (4 at 2.77 and 2 at 2.79 Å)", "Te1": "6 Y at 3.10 Å", "Te2": "6 Y (2 at 3.12 and 4 at 3.13 Å)", "S": "6 Y at 2.81 Å"}, "shortest_distances_of_other_pairs_Å": {"Y–Y": 3.75}, "lowest_mixture_of_other_formulas": [{"formula": "Y2PTe", "space_group": "P6_3/mmc", "share_of_atoms": 0.75, "formation_energy_eV_per_atom": -1.838, "structure_is_by_analogy": true}, {"formula": "Y2TeS", "space_group": "P6_3/mmc", "share_of_atoms": 0.25, "formation_energy_eV_per_atom": -1.982, "structure_is_by_analogy": true}], "energy_above_that_mixture_meV_per_atom": 14}, "structure": {"cell": {"a": 8.191, "c": 21.029}, "sites": [["Y", "6c", 0, 0, 0.2366], ["Y", "18h", 0.1647, 0.8353, 0.097], ["P", "9d", 0.5, 0, 0.5], ["Te", "3a", 0, 0, 0], ["Te", "9e", 0.5, 0, 0], ["S", "3b", 0, 0, 0.5]], "relaxed_in": "r²SCAN+rVV10", "before_relaxation": {"source": "a calculated one from the Alexandria database", "space_group": "R-3m", "cell": {"a": 8.214, "c": 21.215}, "sites": [["Y", "6c", 0, 0, 0.2363], ["Y", "18h", 0.1648, 0.8352, 0.0973], ["P", "9d", 0.5, 0, 0.5], ["Te", "3a", 0, 0, 0], ["Te", "9e", 0.5, 0, 0], ["S", "3b", 0, 0, 0.5]]}}, "notes_on_the_results": {"notes": ["Through its 3 P and 3 Te, Y1 shares edges with 12 Y, and corners with 6 Y (Y–P/Te–Y 180°). Through its 2 P, 3 Te and 1 S, Y2 shares edges with 12 Y, and corners with 6 Y (Y–P/S/Te–Y 180°).", "No lower state came from starting with parallel spins. The first, coarse run had moments, which died in the relaxation."], "on_the_method": {"known_error": "On compounds with a large volume per atom in our tests, it missed measured formation enthalpies by 0.06 eV per atom and volumes by 1.7% on average. Its competing phases and elements may have used any of our builds. Put on one zero, their energies agreed within 0.13 meV per atom in nine of ten, but about one magnetic run in fifty ended in another state."}}, "run_times": {"relaxation_and_ground_state": ["The learned potential PET-MAD, first guess at the structure, which DFT may not use (16 atoms): 21 s on 4 vCPUs (AMD EPYC).", "r²SCAN+rVV10 single point, 2 runs (16 atoms): 13 s (108 k-points, light settings) and 21 s (3×3×3 k-mesh, spin-polarised) on 4 vCPUs (AMD EPYC).", "r²SCAN+rVV10 single point, 3 runs (16 atoms): from 7 s (108 k-points, spin-polarised, light settings) to 19 s (8×8×8 k-mesh) on 16 vCPUs (AMD EPYC), summing to 35 s.", "r²SCAN+rVV10 relaxation (16 atoms, 98 k-points, spin-polarised, 5 steps): 18 s on 16 vCPUs (AMD EPYC).", "r²SCAN+rVV10 single point with band energies (16 atoms, 5×5×5 k-mesh, bands at 65 k-points): 14 s on 16 vCPUs (AMD EPYC).", "r²SCAN+rVV10 single point with density of states (16 atoms, 4×4×4 k-mesh, 8×8×8 k-mesh for the density of states): 13 s on 16 vCPUs (AMD EPYC).", "r²SCAN+rVV10+SOC single point with density of states (16 atoms, 4×4×4 k-mesh, 8×8×8 k-mesh for the density of states): 40 s on 16 vCPUs (AMD EPYC).", "Together these used 36 vCPU-minutes."]}}